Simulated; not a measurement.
{"material": "amorphous Si₀.₈Nb₀.₂O₂.₁ on SiGe₃", "family": "amorphous insulators on silicon, germanium and other cubic channels", "design": {"channel": "SiGe3", "host": "Si", "guest": "Nb", "share": 0.2, "nitrogen": 0}, "what": "one periodic stack of amorphous Si₀.₈Nb₀.₂O₂.₁ and SiGe₃(001), with two interfaces", "formula": "Nb8Ge64O100Si56", "method": "A stack is periodic, with two abrupt interfaces on SiGe₃(001), and has no native oxide, interlayer, hydrogen or fixed charge. The insulator has just enough extra anions to take the electrons of the faces' cut bonds. The channel is an unstrained, ordered cell of eight atoms, and not a random alloy. The insulator was melted and quenched between the faces by the learned potential PET-MAD, with every mass set to 25 u, under restraints that keep the channel whole, its back bonds free of anions, the anions apart and the film unpolarised. Then r²SCAN relaxed it for up to about eight steps at one k-point, with the channel's inner planes held, and lined up the two sides by the potentials at their atoms. The insulator's edges are medians over 6 cells of the glass alone, which PET-MAD quenched and r²SCAN relaxed. They are from PBE0 with 1/ε∞ of exact exchange, in one snapshot of PET-MAD's zero-point and 300 K vibrations. The channel's edges are HSE06's at r²SCAN's lattice, with the valence edge raised as spin–orbit coupling raises r²SCAN's. The code is our DFT code, but for the channel's lattice and spin–orbit shift and the glass's ε∞, which are VASP's.", "check_against_measurements": {"summary": "This method failed its check, against internal photoemission from one group on 12 channels and photoemission from seven groups on silicon. Between channels, a change in the insulator's conduction edge over the channel's valence edge was 0.68 eV off (root mean square), where 0.5 was allowed and predicting no change gives 0.70. A change of insulator was 0.69 eV off for electrons, against 0.64, and 0.87 for holes, against 0.92. Without silica, both were about twice as far off as predicting no change. Against internal photoemission, the conduction edges of insulators other than silica lay 0.5 eV too low on silicon, on average, and 0.5 eV too high on germanium. Barriers for holes were 0.7 eV too high on average, and Al₂O₃'s and HfO₂'s on silicon 0.9 to 2.3 eV too high. Nine of the alloy channels weren't compared, SiGe among them. The channel's gap, which the barrier for electrons subtracts, is unchecked, as are the density, the permittivity and the bonds.", "properties": {}}, "caveats": ["The potential feels no long-range field, and it sets where the ions near the interface end up, and so the interface's dipole. Melting eight pairs again in r²SCAN moved their mean barriers by up to 0.7 eV, and the standard errors leave that out.", "A stack has a gap if r²SCAN gives it over 0.3 eV at its one k-point. The others are averaged in, and the mean is unsound if they are the majority.", "By our own rule, a cell is partly crystallised if its cations' strongest Bragg peak is over half a perfect crystal's. Glassy ones have 0.15 to 0.4 of it, and some lie between.", "The hybrid's gaps of these glasses can miss those of real films by about 2 eV either way. Silica's is 9.9 eV against a measured 8.9 (Afanas'ev and Stesmans, 2000)."], "this_stack": {"electron_barrier_ev": 2.916, "hole_barrier_ev": 3.785, "r2scan_gap_at_one_k_point_ev": 0.362}, "mean_of_all_stacks": {"electron_barrier_ev": 2.147, "hole_barrier_ev": 4.56, "percent_with_a_gap": 80.0}, "partly_crystallised": false, "strongest_bragg_peak_of_the_cations": 0.264, "mean_atom_of_the_channel_faces": {"bonds_to_insulator_anions": 1.938, "bonds_to_insulator_cations": 0.0, "bonds_along_the_face": 0.0, "share_with_under_four_bonds": 0.125}, "largest_force_left_ev_angstrom": 0.059, "quench_ps": 13.8, "structure_from_learned_potential": {"lattice_angstrom": [[11.229, 0.0, 0.0], [0.0, 11.229, 0.0], [0.0, 0.0, 32.958]], "sites_fractional": [["Ge", 0.9785, 0.9789, 0.4203], ["Ge", 0.2641, 0.2805, 0.4231], ["Ge", 0.0358, 0.5296, 0.4198], ["Ge", 0.2345, 0.7461, 0.4293], ["Ge", 0.5174, 0.0263, 0.4255], ["Ge", 0.7268, 0.2328, 0.421], ["Ge", 0.4903, 0.4727, 0.4289], ["Ge", 0.7725, 0.7623, 0.4279], ["Ge", 0.3701, 0.1271, 0.3834], ["Ge", 0.3795, 0.6269, 0.3886], ["Ge", 0.8691, 0.1225, 0.3799], ["Ge", 0.8785, 0.6293, 0.3818], ["Si", 0.1371, 0.3884, 0.378], ["Si", 0.1297, 0.8753, 0.3821], ["Si", 0.6237, 0.3766, 0.3807], ["Si", 0.6306, 0.8796, 0.3863], ["Si", 0.2495, 0.001, 0.3415], ["Si", 0.26, 0.5092, 0.34], ["Si", 0.7463, 0.996, 0.3403], ["Si", 0.7506, 0.5014, 0.3417], ["Ge", 0.0037, 0.2546, 0.3417], ["Ge", 0.0039, 0.7536, 0.3399], ["Ge", 0.4983, 0.2508, 0.3404], ["Ge", 0.504, 0.753, 0.3443], ["Ge", 0.1264, 0.1236, 0.2981], ["Ge", 0.3736, 0.3764, 0.2981], ["Ge", 0.1264, 0.6236, 0.2981], ["Ge", 0.3736, 0.8764, 0.2981], ["Ge", 0.6264, 0.1236, 0.2981], ["Ge", 0.8736, 0.3764, 0.2981], ["Ge", 0.6264, 0.6236, 0.2981], ["Ge", 0.8736, 0.8764, 0.2981], ["Ge", 0.0014, 0.9986, 0.2546], ["Ge", 0.2486, 0.2514, 0.2546], ["Ge", 0.0014, 0.4986, 0.2546], ["Ge", 0.2486, 0.7514, 0.2546], ["Ge", 0.5014, 0.9986, 0.2546], ["Ge", 0.7486, 0.2514, 0.2546], ["Ge", 0.5014, 0.4986, 0.2546], ["Ge", 0.7486, 0.7514, 0.2546], ["Ge", 0.3736, 0.1236, 0.212], ["Ge", 0.3736, 0.6236, 0.212], ["Ge", 0.8736, 0.1236, 0.212], ["Ge", 0.8736, 0.6236, 0.212], ["Si", 0.1264, 0.3764, 0.212], ["Si", 0.1264, 0.8764, 0.212], ["Si", 0.6264, 0.3764, 0.212], ["Si", 0.6264, 0.8764, 0.212], ["Si", 0.2486, 0.9986, 0.1704], ["Si", 0.2486, 0.4986, 0.1704], ["Si", 0.7486, 0.9986, 0.1704], ["Si", 0.7486, 0.4986, 0.1704], ["Ge", 0.0014, 0.2514, 0.1703], ["Ge", 0.0014, 0.7514, 0.1703], ["Ge", 0.5014, 0.2514, 0.1703], ["Ge", 0.5014, 0.7514, 0.1703], ["Ge", 0.1264, 0.1236, 0.1278], ["Ge", 0.3736, 0.3764, 0.1278], ["Ge", 0.1264, 0.6236, 0.1278], ["Ge", 0.3736, 0.8764, 0.1278], ["Ge", 0.6264, 0.1236, 0.1278], ["Ge", 0.8736, 0.3764, 0.1278], ["Ge", 0.6264, 0.6236, 0.1278], ["Ge", 0.8736, 0.8764, 0.1278], ["Ge", 0.0038, 0.0002, 0.0839], ["Ge", 0.2529, 0.2513, 0.0815], ["Ge", 0.008, 0.4995, 0.0824], ["Ge", 0.2467, 0.7506, 0.0857], ["Ge", 0.5103, 0.9921, 0.0849], ["Ge", 0.7502, 0.2461, 0.0837], ["Ge", 0.5006, 0.4991, 0.084], ["Ge", 0.7603, 0.7346, 0.0866], ["Ge", 0.3843, 0.1176, 0.0416], ["Ge", 0.337, 0.5911, 0.0465], ["Ge", 0.8643, 0.1042, 0.0398], ["Ge", 0.8886, 0.6278, 0.0385], ["Si", 0.1358, 0.3843, 0.0371], ["Si", 0.1287, 0.8752, 0.042], ["Si", 0.6354, 0.3828, 0.0415], ["Si", 0.621, 0.84, 0.0483], ["Si", 0.2892, 0.9625, 0.0044], ["Si", 0.2062, 0.4787, 0.9752], ["Si", 0.728, 0.9011, 0.9937], ["Si", 0.787, 0.4727, 0.0003], ["Ge", 0.983, 0.2584, 0.0057], ["Ge", 0.9836, 0.7902, 0.9939], ["Ge", 0.5155, 0.249, 0.0023], ["Ge", 0.4664, 0.7304, 0.0119], ["O", 0.7559, 0.3653, 0.7202], ["Si", 0.2462, 0.4741, 0.6348], ["O", 0.6619, 0.3601, 0.631], ["O", 0.8281, 0.1301, 0.6711], ["O", 0.9479, 0.9284, 0.6702], ["O", 0.2758, 0.8159, 0.4752], ["Nb", 0.1134, 0.1596, 0.5109], ["Si", 0.6572, 0.4846, 0.6083], ["O", 0.859, 0.7099, 0.681], ["O", 0.641, 0.0094, 0.9807], ["O", 0.3114, 0.7894, 0.7306], ["O", 0.9467, 0.0673, 0.7345], ["O", 0.8333, 0.8773, 0.7871], ["O", 0.7906, 0.3153, 0.46], ["O", 0.0723, 0.4099, 0.8588], ["O", 0.9703, 0.5933, 0.8272], ["Si", 0.7113, 0.8118, 0.5657], ["O", 0.3254, 0.6423, 0.9145], ["O", 0.8614, 0.3868, 0.8223], ["Si", 0.8325, 0.6857, 0.6319], ["O", 0.2845, 0.492, 0.6814], ["Nb", 0.6754, 0.8763, 0.7613], ["O", 0.5262, 0.002, 0.9105], ["O", 0.38, 0.9093, 0.5419], ["Si", 0.7308, 0.3351, 0.8285], ["O", 0.4458, 0.1626, 0.7496], ["O", 0.1911, 0.8256, 0.9335], ["O", 0.6146, 0.6962, 0.883], ["O", 0.9709, 0.7321, 0.6216], ["O", 0.8969, 0.358, 0.6526], ["O", 0.608, 0.1847, 0.6904], ["O", 0.3068, 0.4164, 0.8695], ["O", 0.1286, 0.1929, 0.7638], ["O", 0.8686, 0.9238, 0.0011], ["O", 0.9736, 0.8223, 0.8491], ["Si", 0.4705, 0.8892, 0.5793], ["O", 0.0135, 0.0487, 0.5422], ["Nb", 0.894, 0.9789, 0.51], ["O", 0.5166, 0.6564, 0.9636], ["O", 0.5631, 0.2068, 0.9526], ["O", 0.8302, 0.4721, 0.513], ["Si", 0.0698, 0.0602, 0.7592], ["O", 0.6402, 0.7583, 0.8063], ["Si", 0.9804, 0.7884, 0.668], ["O", 0.4669, 0.8459, 0.8518], ["O", 0.455, 0.7522, 0.592], ["O", 0.0872, 0.2395, 0.6308], ["O", 0.5053, 0.487, 0.9084], ["O", 0.9396, 0.1947, 0.8927], ["Si", 0.1909, 0.6855, 0.926], ["O", 0.2671, 0.9337, 0.6677], ["O", 0.6064, 0.9098, 0.5639], ["O", 0.0846, 0.0202, 0.9095], ["O", 0.4476, 0.9732, 0.6183], ["O", 0.3849, 0.8583, 0.9935], ["Si", 0.8663, 0.0182, 0.6969], ["O", 0.4302, 0.7079, 0.6696], ["O", 0.258, 0.0284, 0.9616], ["Si", 0.4418, 0.9749, 0.8715], ["Si", 0.4305, 0.7135, 0.7185], ["Si", 0.2063, 0.233, 0.6037], ["O", 0.0515, 0.4149, 0.779], ["O", 0.9739, 0.2674, 0.5098], ["O", 0.7525, 0.9415, 0.7153], ["Nb", 0.5311, 0.1693, 0.7964], ["O", 0.7345, 0.5321, 0.958], ["O", 0.8425, 0.0202, 0.8497], ["Si", 0.9904, 0.4502, 0.821], ["Si", 0.1808, 0.3712, 0.8875], ["O", 0.1772, 0.2417, 0.4644], ["Si", 0.2112, 0.8675, 0.707], ["Si", 0.3575, 0.4538, 0.7207], ["Si", 0.4759, 0.2118, 0.7025], ["O", 0.096, 0.6582, 0.8907], ["O", 0.3825, 0.1373, 0.6756], ["O", 0.4597, 0.3156, 0.8184], ["Nb", 0.6828, 0.5538, 0.5116], ["O", 0.0528, 0.1952, 0.9628], ["Si", 0.6163, 0.0782, 0.9383], ["O", 0.6167, 0.1386, 0.4426], ["Si", 0.426, 0.5657, 0.9392], ["Si", 0.3343, 0.9358, 0.4966], ["Si", 0.2111, 0.9618, 0.9209], ["Si", 0.131, 0.3324, 0.7488], ["Si", 0.0358, 0.3535, 0.6562], ["O", 0.612, 0.0108, 0.7829], ["O", 0.1614, 0.968, 0.7379], ["O", 0.4525, 0.3537, 0.707], ["O", 0.6724, 0.2599, 0.7909], ["O", 0.8767, 0.3671, 0.9864], ["O", 0.8302, 0.8511, 0.5414], ["O", 0.7337, 0.6673, 0.4669], ["O", 0.452, 0.9699, 0.4697], ["O", 0.29, 0.3467, 0.6157], ["O", 0.173, 0.2282, 0.8937], ["O", 0.3785, 0.371, 0.4443], ["O", 0.781, 0.5597, 0.617], ["O", 0.9943, 0.4415, 0.4603], ["O", 0.4613, 0.0818, 0.8397], ["Nb", 0.7506, 0.2865, 0.6754], ["O", 0.3536, 0.4766, 0.9702], ["O", 0.082, 0.3403, 0.7033], ["O", 0.7802, 0.0784, 0.5066], ["O", 0.2649, 0.3903, 0.7523], ["O", 0.6376, 0.4687, 0.5592], ["O", 0.4204, 0.5768, 0.7372], ["O", 0.2377, 0.0405, 0.5003], ["O", 0.1062, 0.7756, 0.6918], ["O", 0.64, 0.4381, 0.8438], ["O", 0.7245, 0.8011, 0.9563], ["O", 0.1823, 0.2377, 0.5548], ["O", 0.3041, 0.9749, 0.8846], ["Si", 0.5453, 0.7302, 0.8401], ["O", 0.4623, 0.6108, 0.8316], ["O", 0.1269, 0.6386, 0.4443], ["Si", 0.921, 0.931, 0.821], ["O", 0.2637, 0.1035, 0.6102], ["O", 0.6648, 0.6923, 0.5427], ["Si", 0.8184, 0.1295, 0.8798], ["O", 0.8755, 0.8765, 0.4487], ["O", 0.0339, 0.0056, 0.8036], ["O", 0.1019, 0.4703, 0.6358], ["O", 0.5478, 0.7876, 0.734], ["O", 0.7307, 0.2315, 0.863], ["O", 0.7417, 0.7838, 0.6125], ["Si", 0.9772, 0.6869, 0.8642], ["Nb", 0.72, 0.6667, 0.9244], ["Nb", 0.4685, 0.453, 0.8515], ["O", 0.1616, 0.6192, 0.9696], ["O", 0.3109, 0.5834, 0.6119], ["O", 0.5581, 0.504, 0.4764], ["Si", 0.0615, 0.1619, 0.9156], ["O", 0.0157, 0.0424, 0.4669], ["O", 0.7476, 0.0807, 0.919], ["Si", 0.4345, 0.6498, 0.6249], ["Si", 0.8993, 0.3685, 0.4871], ["Si", 0.3417, 0.0354, 0.6439], ["O", 0.862, 0.6663, 0.8955], ["O", 0.1568, 0.4222, 0.9332], ["O", 0.5446, 0.5592, 0.625]]}, "structure_after_r2scan": {"lattice_angstrom": [[11.229, 0.0, 0.0], [0.0, 11.229, 0.0], [0.0, 0.0, 32.958]], "sites_fractional": [["Ge", 0.9754, 0.9793, 0.4186], ["Ge", 0.261, 0.2833, 0.4215], ["Ge", 0.0304, 0.5298, 0.4174], ["Ge", 0.2258, 0.7436, 0.4291], ["Ge", 0.5118, 0.0247, 0.4241], ["Ge", 0.7198, 0.233, 0.4228], ["Ge", 0.4865, 0.4726, 0.4279], ["Ge", 0.7688, 0.7646, 0.4267], ["Ge", 0.3653, 0.1269, 0.3832], ["Ge", 0.3765, 0.6286, 0.3893], ["Ge", 0.8657, 0.1261, 0.3812], ["Ge", 0.8737, 0.6307, 0.381], ["Si", 0.1364, 0.3915, 0.3767], ["Si", 0.1262, 0.8746, 0.3817], ["Si", 0.6225, 0.3766, 0.381], ["Si", 0.6285, 0.8816, 0.3858], ["Si", 0.2477, 0.9998, 0.3407], ["Si", 0.2611, 0.5108, 0.3392], ["Si", 0.7467, 0.998, 0.3401], ["Si", 0.7487, 0.5002, 0.341], ["Ge", 0.0033, 0.2548, 0.3414], ["Ge", 0.0022, 0.7526, 0.3391], ["Ge", 0.4974, 0.2501, 0.3403], ["Ge", 0.5028, 0.7529, 0.3438], ["Ge", 0.1264, 0.1236, 0.2981], ["Ge", 0.3736, 0.3764, 0.2981], ["Ge", 0.1264, 0.6236, 0.2981], ["Ge", 0.3736, 0.8764, 0.2981], ["Ge", 0.6264, 0.1236, 0.2981], ["Ge", 0.8736, 0.3764, 0.2981], ["Ge", 0.6264, 0.6236, 0.2981], ["Ge", 0.8736, 0.8764, 0.2981], ["Ge", 0.0014, 0.9986, 0.2546], ["Ge", 0.2486, 0.2514, 0.2546], ["Ge", 0.0014, 0.4986, 0.2546], ["Ge", 0.2486, 0.7514, 0.2546], ["Ge", 0.5014, 0.9986, 0.2546], ["Ge", 0.7486, 0.2514, 0.2546], ["Ge", 0.5014, 0.4986, 0.2546], ["Ge", 0.7486, 0.7514, 0.2546], ["Ge", 0.3736, 0.1236, 0.212], ["Ge", 0.3736, 0.6236, 0.212], ["Ge", 0.8736, 0.1236, 0.212], ["Ge", 0.8736, 0.6236, 0.212], ["Si", 0.1264, 0.3764, 0.212], ["Si", 0.1264, 0.8764, 0.212], ["Si", 0.6264, 0.3764, 0.212], ["Si", 0.6264, 0.8764, 0.212], ["Si", 0.2486, 0.9986, 0.1704], ["Si", 0.2486, 0.4986, 0.1704], ["Si", 0.7486, 0.9986, 0.1704], ["Si", 0.7486, 0.4986, 0.1704], ["Ge", 0.0014, 0.2514, 0.1703], ["Ge", 0.0014, 0.7514, 0.1703], ["Ge", 0.5014, 0.2514, 0.1703], ["Ge", 0.5014, 0.7514, 0.1703], ["Ge", 0.1264, 0.1236, 0.1278], ["Ge", 0.3736, 0.3764, 0.1278], ["Ge", 0.1264, 0.6236, 0.1278], ["Ge", 0.3736, 0.8764, 0.1278], ["Ge", 0.6264, 0.1236, 0.1278], ["Ge", 0.8736, 0.3764, 0.1278], ["Ge", 0.6264, 0.6236, 0.1278], ["Ge", 0.8736, 0.8764, 0.1278], ["Ge", 0.0074, 0.9936, 0.0844], ["Ge", 0.2499, 0.2543, 0.0809], ["Ge", 0.0062, 0.4986, 0.0829], ["Ge", 0.251, 0.7479, 0.0864], ["Ge", 0.5056, 0.9943, 0.0852], ["Ge", 0.746, 0.2433, 0.082], ["Ge", 0.4993, 0.5006, 0.0842], ["Ge", 0.7565, 0.7392, 0.0857], ["Ge", 0.3749, 0.115, 0.0408], ["Ge", 0.3327, 0.586, 0.0461], ["Ge", 0.8786, 0.1101, 0.0405], ["Ge", 0.887, 0.6268, 0.0397], ["Si", 0.1318, 0.388, 0.0352], ["Si", 0.1276, 0.8646, 0.0426], ["Si", 0.6312, 0.3852, 0.0399], ["Si", 0.6098, 0.8405, 0.0478], ["Si", 0.2798, 0.9583, 0.0038], ["Si", 0.1936, 0.4807, 0.9723], ["Si", 0.7057, 0.9247, 0.9947], ["Si", 0.7818, 0.48, 0.9997], ["Ge", 0.9793, 0.2676, 0.0029], ["Ge", 0.9923, 0.7708, 0.9932], ["Ge", 0.5111, 0.2445, 0.0028], ["Ge", 0.4568, 0.7291, 0.011], ["O", 0.7578, 0.3598, 0.7192], ["Si", 0.2292, 0.4759, 0.6316], ["O", 0.6415, 0.3685, 0.6323], ["O", 0.8084, 0.1296, 0.6673], ["O", 0.9333, 0.932, 0.6676], ["O", 0.2648, 0.8173, 0.4744], ["Nb", 0.1039, 0.162, 0.5071], ["Si", 0.6445, 0.4892, 0.607], ["O", 0.8469, 0.7144, 0.6798], ["O", 0.6035, 0.0157, 0.9788], ["O", 0.2968, 0.7976, 0.7291], ["O", 0.9259, 0.0695, 0.7318], ["O", 0.8156, 0.8806, 0.7847], ["O", 0.7684, 0.3147, 0.4647], ["O", 0.0594, 0.4088, 0.855], ["O", 0.9397, 0.586, 0.828], ["Si", 0.6979, 0.8148, 0.5642], ["O", 0.3132, 0.6453, 0.9126], ["O", 0.8468, 0.3715, 0.8208], ["Si", 0.8194, 0.6895, 0.6307], ["O", 0.2646, 0.4948, 0.6784], ["Nb", 0.6583, 0.8769, 0.7582], ["O", 0.5127, 0.0149, 0.905], ["O", 0.3674, 0.918, 0.54], ["Si", 0.7135, 0.3255, 0.8258], ["O", 0.4199, 0.167, 0.7462], ["O", 0.1737, 0.8254, 0.9301], ["O", 0.6063, 0.7063, 0.8836], ["O", 0.9579, 0.7343, 0.62], ["O", 0.8786, 0.3596, 0.6474], ["O", 0.5926, 0.1929, 0.6916], ["O", 0.2936, 0.4186, 0.8676], ["O", 0.1034, 0.1984, 0.7614], ["O", 0.8299, 0.9914, 0.005], ["O", 0.9636, 0.8171, 0.8438], ["Si", 0.4553, 0.8946, 0.5775], ["O", 0.0058, 0.0513, 0.5394], ["Nb", 0.8871, 0.9778, 0.5078], ["O", 0.5072, 0.6597, 0.961], ["O", 0.5441, 0.2164, 0.9507], ["O", 0.8303, 0.4825, 0.511], ["Si", 0.0471, 0.0648, 0.7574], ["O", 0.6241, 0.7668, 0.8058], ["Si", 0.9676, 0.7925, 0.666], ["O", 0.4482, 0.8455, 0.8523], ["O", 0.4337, 0.7586, 0.5902], ["O", 0.0695, 0.2429, 0.6264], ["O", 0.4932, 0.4874, 0.9065], ["O", 0.9217, 0.192, 0.8886], ["Si", 0.1775, 0.6859, 0.9222], ["O", 0.253, 0.9446, 0.6676], ["O", 0.5923, 0.912, 0.563], ["O", 0.0684, 0.0218, 0.9084], ["O", 0.4323, 0.9786, 0.6167], ["O", 0.3748, 0.8553, 0.9914], ["Si", 0.8482, 0.0193, 0.6938], ["O", 0.4105, 0.7078, 0.6675], ["O", 0.2408, 0.0242, 0.9618], ["Si", 0.4231, 0.9788, 0.8682], ["Si", 0.4115, 0.7162, 0.7162], ["Si", 0.1903, 0.2349, 0.6002], ["O", 0.0286, 0.4211, 0.7754], ["O", 0.9664, 0.2723, 0.5079], ["O", 0.7353, 0.9416, 0.7121], ["Nb", 0.5099, 0.1687, 0.7919], ["O", 0.7296, 0.5484, 0.9588], ["O", 0.8242, 0.0041, 0.8526], ["Si", 0.9697, 0.4459, 0.8187], ["Si", 0.1672, 0.3723, 0.8843], ["O", 0.1669, 0.2487, 0.4614], ["Si", 0.1956, 0.8754, 0.7059], ["Si", 0.3353, 0.4582, 0.7183], ["Si", 0.4583, 0.2201, 0.7001], ["O", 0.0828, 0.6554, 0.8871], ["O", 0.3688, 0.1493, 0.6708], ["O", 0.4436, 0.3167, 0.8161], ["Nb", 0.678, 0.5567, 0.5102], ["O", 0.035, 0.2011, 0.9586], ["Si", 0.5956, 0.0867, 0.936], ["O", 0.6046, 0.1411, 0.4416], ["Si", 0.4157, 0.5687, 0.9366], ["Si", 0.3255, 0.9385, 0.494], ["Si", 0.1943, 0.9633, 0.9199], ["Si", 0.1071, 0.3367, 0.7453], ["Si", 0.0176, 0.3561, 0.6519], ["O", 0.5924, 0.0131, 0.7781], ["O", 0.1413, 0.972, 0.7376], ["O", 0.4349, 0.3615, 0.7055], ["O", 0.6522, 0.2589, 0.7871], ["O", 0.8691, 0.3739, 0.9845], ["O", 0.8163, 0.856, 0.5402], ["O", 0.7284, 0.6727, 0.4663], ["O", 0.4458, 0.9636, 0.4674], ["O", 0.2736, 0.3478, 0.6135], ["O", 0.1568, 0.2292, 0.8905], ["O", 0.3771, 0.3692, 0.4435], ["O", 0.768, 0.563, 0.617], ["O", 0.9724, 0.428, 0.4514], ["O", 0.4361, 0.0791, 0.834], ["Nb", 0.7377, 0.2881, 0.6737], ["O", 0.3407, 0.4812, 0.9675], ["O", 0.06, 0.3423, 0.6994], ["O", 0.7754, 0.0781, 0.5016], ["O", 0.2417, 0.3925, 0.7489], ["O", 0.6359, 0.469, 0.5578], ["O", 0.3958, 0.5812, 0.7356], ["O", 0.232, 0.0462, 0.4953], ["O", 0.0932, 0.7821, 0.6898], ["O", 0.6276, 0.4301, 0.8432], ["O", 0.7254, 0.8213, 0.9586], ["O", 0.1733, 0.24, 0.5513], ["O", 0.2883, 0.981, 0.8843], ["Si", 0.5332, 0.7343, 0.8403], ["O", 0.455, 0.6126, 0.8313], ["O", 0.1167, 0.6373, 0.4445], ["Si", 0.9029, 0.929, 0.8193], ["O", 0.2444, 0.1046, 0.6079], ["O", 0.6522, 0.6944, 0.5417], ["Si", 0.8001, 0.1223, 0.8787], ["O", 0.875, 0.8761, 0.4473], ["O", 0.0093, 0.0136, 0.8024], ["O", 0.0847, 0.4731, 0.632], ["O", 0.5316, 0.7856, 0.7317], ["O", 0.7095, 0.2155, 0.8582], ["O", 0.7289, 0.7875, 0.6113], ["Si", 0.9604, 0.6856, 0.8623], ["Nb", 0.7101, 0.6853, 0.9263], ["Nb", 0.457, 0.4523, 0.8495], ["O", 0.1447, 0.6223, 0.9667], ["O", 0.296, 0.5839, 0.6087], ["O", 0.5533, 0.507, 0.4753], ["Si", 0.0442, 0.1638, 0.9119], ["O", 0.01, 0.0464, 0.4648], ["O", 0.7317, 0.0873, 0.9205], ["Si", 0.4176, 0.6533, 0.6221], ["Si", 0.8874, 0.3708, 0.4855], ["Si", 0.3262, 0.0421, 0.6416], ["O", 0.8503, 0.6801, 0.8966], ["O", 0.1437, 0.4246, 0.9302], ["O", 0.5312, 0.5676, 0.6209]]}, "definitions": "The barrier for holes is the channel's valence edge less the insulator's, and that for electrons is the insulator's conduction edge less the channel's. By our own rule, the glass's valence edge passes over one filled level for every 20 anions, which in oxides usually puts it 0.2 to 0.7 eV under the highest, and with nitrogen can put it further. Its conduction edge passes over up to as many empty levels that are spread over fewer than ten atoms.", "run_times": ["r²SCAN and HSE06 on the channel's crystal in our DFT code (8 atoms): 227 s on 16 vCPUs (AMD EPYC).", "melt, quench and vibrations of the glass with PET-MAD, 6 runs (124 atoms): 2,899 to 3,081 s each on 4 vCPUs (AMD EPYC).", "r²SCAN relaxation of the glass in our DFT code, 6 runs (124 atoms): 140 to 520 s each on 16 vCPUs (AMD EPYC, Intel Xeon).", "levels of the glass in our DFT code, once with HSE06 and twice with dielectric-dependent PBE0, 6 runs (124 atoms): 265 to 949 s each on 16 vCPUs (AMD EPYC, Intel Xeon).", "melt and quench of the insulator on the channel with PET-MAD, 10 runs (228 atoms): 927 to 2,066 s each on 16 vCPUs (AMD EPYC).", "r²SCAN relaxation of the stack in our DFT code, 10 runs (228 atoms): 238 to 492 s each on 16 vCPUs (Intel Xeon)."]}